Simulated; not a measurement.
{"formula": "VSbF2", "space_group": "C2/m", "property": "band gap", "method": {"name": "HSE06, without phonons or spin–orbit coupling", "program": "dft", "known_error": "In our tests HSE06 left no gap in two magnets that are measured to have one of about 1 eV or more."}, "notes": ["The calculation keeps the crystal's symmetry, so it could miss a gap that needs orbitals or charges to order, or atoms to pair.", "The remaining notes are on the crystal's structure and ground state.", "r²SCAN+U+rVV10 can choose the wrong magnetic order, or give one to a crystal that really has none.", "With a U, an order of the d orbitals can distort a crystal far more than it really does."], "caution": "The crystal's structure or ground state is in some doubt; see the notes after the results.", "values": {"band_gap_eV": 0.0, "sizes_of_the_largest_moments_within_atomic_spheres_μB": {"V": 2.26}}, "structure": {"cell": {"a": 5.41, "b": 3.229, "c": 8.44, "beta": 91.14}, "sites": [["V", "2a", 0, 0, 0], ["Sb", "2c", 0, 0, 0.5], ["F", "4i", 0.3419, 0, 0.1158]], "relaxed_in": "r²SCAN+U+rVV10 (U = 1 eV on V)", "starting_structure": "a calculated one from the Alexandria database"}, "ground_state": {"method": "r²SCAN+U+rVV10", "program": "dft", "energy_above_hull_meV_per_atom": 294, "band_gap_eV": 0.0, "band_gap_with_spin_orbit_eV": 0.0, "magnetic_order": "antiferromagnetic"}, "notes_on_the_results": {"notes": ["The remaining notes are on the crystal's structure and ground state.", "The crystal's relaxation began in space group R-3m with 4 atoms in the primitive cell, and didn't keep that symmetry.", "The crystal comes out as a metal with its U, which suits insulators: a U favours moments, and an order of charges or orbitals that would open a gap can be missed."]}, "run_times": {"this_property": ["HSE06 single point with band energies, 2 runs (8 atoms, 135 k-points, bands at 13 k-points, spin-polarised): 6.2 to 8.3 min each on 16 vCPUs (AMD EPYC).", "PBEsol+U single point, 2 runs (8 atoms, 15 k-points, spin-polarised): 5 s each on 4 vCPUs (AMD EPYC).", "PBEsol+U search for the lowest filling of the orbitals (8 atoms, 15 k-points, spin-polarised, light settings): 3 s on 4 vCPUs (AMD EPYC).", "Together these used 3.9 vCPU-hours."]}}